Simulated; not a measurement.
{"step": "CH3C(CH)CH2* → CH2C(CH)CH2* + H*", "face": "Ru(10-15)", "about": "Part of a network of reactions for the thermal atomic layer deposition of Ru on itself. The slab was cut from the crystal at rev-vdW-DF2's lattice (a = 2.711, c = 4.276 Å), and is 7.2 Å thick, with its lowest 50% of atoms held. It has narrow (0001) terraces, between steps of both close-packed sorts. In rev-vdW-DF2's tests of this slab with Cl, CO and an adatom, a finer k-mesh than the energies' moved an energy of adsorption by up to 0.01 eV (0.6%), a wider cell (where the site was the same) by 0.01 eV (0.6%), and more held layers by 0.13 eV (7.0%), where the percentages are of those energies' mean size.", "method": "Plane-wave PAW DFT in our DFT code. rev-vdW-DF2 made the structures and vibrations, from starts that learned potentials proposed, and r²SCAN+rVV10, optB88-vdW and RPBE are single points on those structures. optB88-vdW is close kin to rev-vdW-DF2, so their agreement shows little, and RPBE has no dispersion, so it binds large fragments too weakly. A star marks what is adsorbed. Each fragment is alone in its cell on a clean face, where a film that grows is crowded and rough. Energies are electronic, with no zero-point energy unless they say so. The slab is Ru80, with its lowest 40 atoms held, in a cell of 1.35 nm² by 25 Å, with a dipole correction. Its k-mesh is 2×2 shifted for structures and 3×3 for energies, which are extrapolated from a Gaussian smearing of 0.2 eV. Each energy had a search for lower electronic states. rev-vdW-DF2's also tested for a magnet, and the other methods have spin only where it found one. Wavenumbers are with the slab held still, so by the reduced mass the stretch of a bond to one of its atoms is too low, by up to about half where that atom is much the lighter. Reactants and products are each at their lowest found, and apart, from runs that aren't among those timed here. Atoms count as bonded within 1.22 times the sum of their covalent radii plus 0.1 Å, and hollows of different stacking aren't told apart.", "search": "The learned potential PET-MAD began 18 scans and 40 guesses with the bonds half made, and refined the lowest, which it also tried at 24 other places. Another learned potential climbed from 32 copies of the lowest tops. DFT tried 1 of the lowest paths, and a lower one may exist. Moves between sites and conformers are taken to be faster than the step. One calculator jumped between all these structures, which is the likely cause of any warning on its trajectory's energy.", "known_errors": ["Against 15 barriers of small molecules on Ru, Rh, Ir and NiAl, derived from measurements (three are those of functionals that match molecular beams, one of them RPBE), the mean absolute error was 0.41 eV (46% of the mean size) in rev-vdW-DF2, 0.50 (55%) in r²SCAN+rVV10, 0.35 (39%) in optB88-vdW and 0.16 (18%) in RPBE. On average rev-vdW-DF2 put the 7 from the gas 0.56 eV (77%) too low, the 5 splittings on the surface 0.29 eV (31%) too low and the 3 recombinations 0.28 eV (22%) too high. In rev-vdW-DF2, 29 differences between them of over 0.2 eV (0.87 on average) were 58% off, and 86% had the right sign. So rev-vdW-DF2 missed our pass mark (0.2 eV and 25%, with differences under 50% off and 85% right in sign). RPBE met it. Trends between faces are barely tested. No measured case had a halogen, a precursor or a large ligand, or was on Mo or a silicide.", "A random 162 steps were searched again on PET-MAD alone, about three times as hard and from another seed. In rev-vdW-DF2 its top was over 0.1 eV lower (about 14% of a typical barrier) in 24, and that much higher in 11. Only 10 of the lower ones were converged saddles that lead to the products, and those were at most 0.5 eV lower.", "As a test of the program alone, VASP made r²SCAN+rVV10 single points on the same structures for 1099 steps of smaller fragments without spin. Its barriers differed from our DFT code's by a mean 0.004 eV (0.6% of their mean size), and by at most 0.03."], "outcome": "The top is a saddle that was converged on DFT's forces, with a negative curvature along its mode. DFT relaxations from its two sides gave the structures before and after it. Those could stop at 0.05 eV/Å, so either may be a shelf and no true minimum.", "top_above_the_reactants_eV": {"rev-vdW-DF2": 0.07, "r²SCAN+rVV10": 0.02, "optB88-vdW": 0.16, "RPBE": 0.35, "range": "0.33 eV, 220% of their mean size (0.14 eV without RPBE)"}, "reaction_energy_eV": {"rev-vdW-DF2": -0.65, "r²SCAN+rVV10": -0.75, "optB88-vdW": -0.59, "RPBE": -0.37, "range": "0.38 eV, 64% of their mean size (0.16 eV without RPBE)", "signs": "agree"}, "rates": {"about": "By transition-state theory, at kT/h over the highest in free energy of the top and the two sides, with no tunnelling, diffusion or count of equivalent paths. Where two fragments meet, a constant is per site, and is to be multiplied by both coverages. The adsorbate's atoms vibrate harmonically on a rigid slab, with imaginary modes and those under 50 cm⁻¹ raised to that, which understates the entropy of what is loosely bound.", "°C": [200, 300, 400], "forward": {"rev-vdW-DF2_zero_point_change_to_the_top_eV": -0.16, "rev-vdW-DF2_prefactor_over_the_top_at_300_°C_per_s": "1.9e+12", "log10_rate_constant_per_s": {"rev-vdW-DF2": [13.0, 13.1, 13.0], "r²SCAN+rVV10": [13.0, 13.1, 13.1], "optB88-vdW": [12.2, 12.3, 12.3], "RPBE": [10.2, 10.6, 10.9], "range": [2.8, 2.5, 2.2], "range_without_RPBE": [0.8, 0.8, 0.8]}}, "backward": {"rev-vdW-DF2_zero_point_change_to_the_top_eV": 0.0, "rev-vdW-DF2_prefactor_over_the_top_at_300_°C_per_s": "8.0e+12", "log10_rate_constant_per_s": {"rev-vdW-DF2": [5.1, 6.6, 7.6], "r²SCAN+rVV10": [4.0, 5.7, 7.0], "optB88-vdW": [4.9, 6.3, 7.3], "RPBE": [5.3, 6.6, 7.6], "range": [1.3, 0.9, 0.6], "range_without_RPBE": [1.1, 0.9, 0.6]}}}, "in_rev-vdW-DF2": {"apart": {"CH3C(CH)CH2*": "C to 3 Ru (×2); C to 1 Ru; H to 1 Ru", "CH2C(CH)CH2*": "C to 3 Ru; H to 1 Ru; C to 2 Ru; C to 1 Ru (×2)", "H*": "H to 2 Ru"}, "along_the_path": {"before": {"eV_against_the_top_on_the_structures_mesh": -0.08, "parting_C7–H9_Å": 1.19, "bonded": "C to 3 Ru; H to 1 Ru (×2); C to 2 Ru; C to 1 Ru (×2)"}, "top": {"eV_against_the_top_on_the_structures_mesh": 0.0, "parting_C7–H9_Å": 1.43, "bonded": "C to 3 Ru; H to 1 Ru (×2); C to 2 Ru; C to 1 Ru (×2)"}, "after": {"eV_against_the_top_on_the_structures_mesh": -0.6, "parting_C7–H9_Å": 2.8, "bonded": "C to 3 Ru; H to 1 Ru; C to 2 Ru; C to 1 Ru (×2); H to 3 Ru"}}, "at_the_top": {"bonds_to_the_slab_Å": {"C1–Ru(s)": [2.1, 2.1, 2.15], "H2–Ru(s)": [1.78], "C3–Ru(s)": [2.31, 2.47], "C4–Ru(s)": [2.1], "C7–Ru(s)": [2.25], "H9–Ru(s)": [1.75]}, "own_bonds_Å": {"C1–H2": 1.25, "C1–C3": 1.49, "C3–C4": 1.47, "C3–C7": 1.48}, "bader_charge_e": -0.7, "bader_charges_e": {"C1": -0.44, "C3": -0.09, "C4": -0.17, "C7": -0.12}, "work_function_eV": {"clean": 4.87, "with_it": 4.46}, "d_band_centre_of_the_bonded_atoms_when_clean_eV": -1.45, "largest_move_of_a_slab_atom_Å": 0.11, "wavenumbers_cm-1": "789i 133 194 243 341 351 388 414 461 496 571 603 637 826 887 911 972 1067 1112 1204 1229 1355 1381 1396 1645 1765 2970 2972 3047 3055", "structure_Å": "C1 0.00 0.00 0.09; H2 -1.02 -0.12 0.79; C3 1.05 0.18 1.13; C4 1.68 -1.03 1.68; H5 1.02 -1.90 1.76; H6 2.32 -0.88 2.56; C7 1.17 1.48 1.81; H8 1.72 1.45 2.76; H9 1.78 2.63 1.22; H10 0.22 2.02 1.89; Ru(s) 0.43 -1.37 -1.44; Ru(s) 0.12 1.39 -1.47; Ru(s) -1.98 -0.23 -0.71; Ru(s) 2.77 -1.11 -0.11; Ru(s) 2.39 1.63 -0.07"}}, "run_times": ["a search for a fragment's poses with the learned potential PET-MAD (90 atoms): 732 s on 16 vCPUs (Intel Xeon).", "a search for a step's saddles with the learned potential PET-MAD (90 atoms): 717 s on 16 vCPUs (AMD EPYC).", "rev-vdW-DF2 search for a saddle and its ends in our DFT code, with the learned potential PET-MAD choosing the steps (90 atoms): 763 s on 16 vCPUs (AMD EPYC).", "rev-vdW-DF2 relaxation of a slab in our DFT code (80 atoms): 45 s on 16 vCPUs (AMD EPYC).", "rev-vdW-DF2 single point on a slab in our DFT code, with a search for lower electronic states, 3 runs (80 to 90 atoms): 31 to 489 s each on 16 vCPUs (AMD EPYC).", "r²SCAN+rVV10 single point on a slab in our DFT code, with a search for lower electronic states, 2 runs (80 to 90 atoms): 170 to 251 s each on 16 vCPUs (AMD EPYC).", "optB88-vdW single point on a slab in our DFT code, with a search for lower electronic states, 2 runs (80 to 90 atoms): 45 to 238 s each on 16 vCPUs (AMD EPYC, Intel Xeon).", "RPBE single point on a slab in our DFT code, with a search for lower electronic states, 2 runs (80 to 90 atoms): 39 to 52 s each on 16 vCPUs (AMD EPYC).", "searches for saddles and their ends with a learned potential, and not DFT (90 atoms): 23 s on one shared H100.", "rev-vdW-DF2 force constants of an adsorbate by finite differences in our DFT code, 2 runs (90 atoms): 669 to 694 s each on 16 vCPUs (AMD EPYC)."]}